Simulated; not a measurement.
{"formula": "LiHfPtIn", "space_group": "F-43m", "property": "band gap", "method": {"name": "HSE06, without phonons or spin–orbit coupling, but for the values that name the coupling", "program": "dft", "known_error": "In our tests on nine compounds of Pd, Pt or Ir without moments, none an oxide, fluoride or chloride, HSE06 missed the measured gap by 0.3 eV on average, either way."}, "notes": ["HSE06's band edges were sought on its k-mesh, at points where the ground state's bands lie at or near their edges, and where its own levels pointed to a narrower gap. So a place that symmetry doesn't fix is usually taken from those bands, and is only rough.", "The change that spin–orbit coupling makes to the gap is from HSE06 made self-consistent with it.", "Coordinates of k are in the reciprocal axes of the conventional cell."], "values": {"band_gap_eV": 1.4, "gap_type": "indirect", "valence_top_at": "near k = (0.3, 0.3, 0)", "conduction_bottom_at": "X", "least_direct_gap_eV": 2.28, "least_direct_gap_at": "near k = (0.33, 0.33, 0)", "band_gap_with_spin_orbit_eV": 1.41, "least_direct_gap_with_spin_orbit_eV": 2.2}, "structure": {"cell": {"a": 6.471}, "sites": [["Li", "4a", 0, 0, 0], ["Hf", "4c", 0.25, 0.25, 0.25], ["Pt", "4b", 0.5, 0.5, 0.5], ["In", "4d", 0.75, 0.75, 0.75]], "relaxed_in": "r²SCAN", "starting_structure": "a calculated one from the Open Quantum Materials Database"}, "ground_state": {"method": "r²SCAN", "program": "dft", "energy_above_hull_meV_per_atom": 0, "band_gap_eV": 1.21, "band_gap_with_spin_orbit_eV": 1.21, "magnetic_order": "none"}, "run_times": {"this_property": ["HSE06 single point with band energies, 2 runs (4 atoms): 5 s (4×4×4 k-mesh, bands at 2 k-points) and 10 s (6×6×6 k-mesh, bands at 1 k-point) on 16 vCPUs (Intel Xeon).", "HSE06+SOC single point with band energies (4 atoms, 4×4×4 k-mesh, bands at 2 k-points): 20 s on 16 vCPUs (AMD EPYC).", "Together these used 9.3 vCPU-minutes."]}}